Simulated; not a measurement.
{"material": "monolayer arsenene on Bi(0001)", "family": "contacts to monolayer semiconductors", "design": {"channel": "arsenene", "contact": "Bi", "face": null}, "system": "monolayer arsenene on Bi(0001)", "channel": "arsenene", "contact": "Bi", "contact_structure": "arsenic type", "contact_face": "(0001)", "method": "One unstrained sheet on a slab of the contact, relaxed in r²SCAN+rVV10 by our DFT code, with 0.1 eV of Gaussian smearing, from a structure that the learned potential PET-MAD had chosen and relaxed. The free sheet's HSE06 band edges, with spin–orbit shifts from r²SCAN in VASP, are placed by the electrostatic potential at the sheet's innermost atoms. The values are the cells' weighted mean.", "check_against_measurements": {"summary": "Against published spectra of 18 monolayers on clean conductors (such as those of Bruix et al.), hole barriers were 0.20 eV off (root mean square, and 0.64 at worst), and the change from one channel to another 0.13 eV off, while three monolayer transistors' electron barriers (Xing et al. and Liu et al.) were 0.16 to 0.63 eV under the calculated ones. The change from one contact to another is much less sure: in those spectra it was 0.23 eV off, no better than predicting no change (0.20), and in devices, mostly of thicker flakes that were calculated as one sheet, it was 0.34 eV off against 0.42, a gain that rests on one laboratory's series, with only 5 of 14 large calculated changes measured at half their size or more. One more measured contact gave no result, as its relaxation didn't settle. A later comparison, with one spectrum each of MoSSe, WSSe, PtTe₂, phosphorene, arsenene and PbI₂ (such as that of Sakano et al.), was worse: their hole barriers were 0.38 eV off (0.73 for phosphorene), and a change of channel 0.41 eV, against 0.73 for predicting none. Beyond those, only the dichalcogenides of Mo and W, PtSe₂, InSe and GaSe were compared. The other properties, the metallic compounds and most of the other contacts weren't.", "properties": {"electron barrier": {"bar": "missed, with an error of 0.23 eV in a change of contact in spectra, against 0.20 for predicting no change, though it met the bar in devices and, over all the spectra, for a change of channel", "least_change_taken_as_resolved": "0.45 eV"}, "hole barrier": {"bar": "missed, with an error of 0.23 eV in a change of contact in spectra, against 0.20 for predicting no change, though it met the bar in devices and, over all the spectra, for a change of channel", "least_change_taken_as_resolved": "0.45 eV"}}, "failed": {"a barrier's change between two contacts, against spectra": "an error in a change of 0.23 eV, against a bar of 0.40 and 0.20 for predicting no change, though it beat that against devices"}}, "limits": "This is an ideal, clean and static contact to an undoped sheet, unlike a metal that is evaporated straight onto one. The free sheet's edges are moved rigidly, which leaves out the contact's screening of the gap and the mixing of their states. Barriers read from transistors can be far lower. Only pure Fe, Co and Ni have spin, and no charge density wave is looked for, though a contact's free top layer can relax into one. The sheet can shift one thin slab's work function by up to about 0.3 eV.", "definitions": "The electron barrier is the sheet's conduction edge less the Fermi level, and the hole barrier the Fermi level less its valence edge. The spacing is between the two facing planes of atoms. The work of separation parts the two without letting either relax.", "free_sheet": {"structure": "buckled honeycomb", "lattice_A": [3.559, 3.559], "ionisation_energy_eV": 5.683, "electron_affinity_eV": 3.578}, "values": {"electron_barrier_eV": 0.528, "hole_barrier_eV": 1.577, "work_function_of_slab_underside_eV": 4.014, "vacuum_level_change_on_adding_sheet_eV": 0.112, "rigid_work_of_separation_J_per_m2": 0.314, "spacing_between_outer_planes_A": 3.069}, "cells": [{"contact_thickness": "6 planes", "contact_strains": [-0.009, -0.009], "area_A2": 208.47, "weight": 0.5, "values": {"electron_barrier_eV": 0.516, "hole_barrier_eV": 1.589, "work_function_of_slab_underside_eV": 4.002, "vacuum_level_change_on_adding_sheet_eV": 0.113, "rigid_work_of_separation_J_per_m2": 0.313, "spacing_between_outer_planes_A": 3.075}, "largest_force_eV_per_A": 0.007, "structure_from_learned_potential": {"cell_A": [[-1.78, -15.413, 0.0], [12.458, -9.248, 0.0], [0.0, 0.0, 28.942]], "symbols": ["As", "As", "As", "As", "As", "As", "As", "As", "As", "As", "As", "As", "As", "As", "As", "As", "As", "As", "As", "As", "As", "As", "As", "As", "As", "As", "As", "As", "As", "As", "As", "As", "As", "As", "As", "As", "As", "As", "Bi", "Bi", "Bi", "Bi", "Bi", "Bi", "Bi", "Bi", "Bi", "Bi", "Bi", "Bi", "Bi", "Bi", "Bi", "Bi", "Bi", "Bi", "Bi", "Bi", "Bi", "Bi", "Bi", "Bi", "Bi", "Bi", "Bi", "Bi", "Bi", "Bi", "Bi", "Bi", "Bi", "Bi", "Bi", "Bi", "Bi", "Bi", "Bi", "Bi", "Bi", "Bi", "Bi", "Bi", "Bi", "Bi", "Bi", "Bi", "Bi", "Bi", "Bi", "Bi", "Bi", "Bi", "Bi", "Bi", "Bi", "Bi", "Bi", "Bi", "Bi", "Bi", "Bi", "Bi", "Bi", "Bi", "Bi", "Bi", "Bi", "Bi", "Bi", "Bi"], "positions_A": [[4.315, -31.319, 20.329], [6.296, -30.31, 21.392], [2.613, -28.364, 20.374], [4.473, -27.206, 21.514], [0.924, -25.295, 19.977], [2.651, -24.157, 21.348], [9.787, -34.514, 19.798], [11.535, -33.398, 21.154], [7.938, -31.311, 19.798], [9.787, -30.355, 21.152], [6.16, -28.255, 20.024], [8.008, -27.259, 21.34], [4.438, -25.228, 20.018], [6.225, -24.161, 21.362], [2.709, -22.058, 20.032], [4.466, -21.12, 21.512], [0.982, -18.93, 20.334], [2.674, -18.066, 21.942], [11.637, -31.314, 19.806], [13.321, -30.396, 21.402], [9.859, -28.186, 19.97], [11.514, -27.312, 21.619], [8.041, -25.176, 20.012], [9.737, -24.158, 21.504], [6.192, -22.081, 20.013], [8.017, -21.068, 21.333], [4.391, -18.932, 20.37], [6.307, -18.004, 21.615], [2.667, -15.944, 20.68], [4.5, -14.874, 21.941], [0.925, -12.992, 20.33], [2.631, -11.758, 21.621], [11.674, -25.192, 20.369], [13.28, -24.138, 21.939], [9.805, -22.171, 20.016], [11.513, -21.028, 21.385], [7.896, -19.001, 19.967], [9.808, -17.977, 21.147], [-0.038, 0.007, 17.032], [-0.895, -7.71, 16.987], [1.754, -4.131, 17.051], [0.883, -11.794, 17.048], [3.567, -8.222, 16.989], [6.233, -4.664, 17.036], [2.666, -15.931, 17.13], [5.363, -12.31, 17.036], [8.004, -8.738, 16.976], [7.138, -16.453, 17.048], [9.774, -12.841, 16.987], [8.894, -20.564, 16.984], [8.292, -6.167, 15.367], [7.397, -13.89, 15.406], [10.087, -10.269, 15.367], [9.179, -17.986, 15.395], [11.863, -14.376, 15.398], [2.085, -1.533, 15.482], [-1.464, -12.851, 15.406], [1.193, -9.259, 15.397], [3.845, -5.637, 15.41], [2.97, -13.378, 15.483], [5.636, -9.774, 15.366], [4.725, -17.47, 15.482], [10.382, -7.706, 12.865], [9.492, -15.413, 12.865], [-0.297, -2.569, 12.865], [-1.186, -10.275, 12.865], [1.483, -6.679, 12.865], [4.153, -3.082, 12.865], [0.593, -14.385, 12.865], [3.263, -10.789, 12.865], [5.932, -7.193, 12.865], [5.042, -14.899, 12.865], [7.712, -11.303, 12.865], [6.822, -19.009, 12.865], [6.229, -4.624, 11.25], [5.339, -12.33, 11.25], [8.009, -8.734, 11.25], [7.119, -16.44, 11.25], [9.788, -12.844, 11.25], [0.0, 0.0, 11.25], [8.898, -20.55, 11.25], [-0.89, -7.706, 11.25], [1.78, -4.11, 11.25], [0.89, -11.816, 11.25], [3.559, -8.22, 11.25], [2.67, -15.926, 11.25], [8.305, -6.165, 8.629], [7.415, -13.872, 8.629], [10.085, -10.275, 8.629], [9.195, -17.982, 8.629], [11.865, -14.385, 8.629], [2.076, -1.541, 8.629], [-1.483, -12.844, 8.629], [1.186, -9.248, 8.629], [3.856, -5.651, 8.629], [2.966, -13.358, 8.629], [5.636, -9.761, 8.629], [4.746, -17.468, 8.629], [4.153, -3.082, 7.0], [3.263, -10.789, 7.0], [5.932, -7.193, 7.0], [5.042, -14.899, 7.0], [7.712, -11.303, 7.0], [10.382, -7.706, 7.0], [6.822, -19.009, 7.0], [9.492, -15.413, 7.0], [12.161, -11.816, 7.0], [11.272, -19.523, 7.0], [1.483, -6.679, 7.0], [0.593, -14.385, 7.0]]}, "structure_after_dft": {"cell_A": [[-1.78, -15.413, 0.0], [12.458, -9.248, 0.0], [0.0, 0.0, 28.942]], "symbols": ["As", "As", "As", "As", "As", "As", "As", "As", "As", "As", "As", "As", "As", "As", "As", "As", "As", "As", "As", "As", "As", "As", "As", "As", "As", "As", "As", "As", "As", "As", "As", "As", "As", "As", "As", "As", "As", "As", "Bi", "Bi", "Bi", "Bi", "Bi", "Bi", "Bi", "Bi", "Bi", "Bi", "Bi", "Bi", "Bi", "Bi", "Bi", "Bi", "Bi", "Bi", "Bi", "Bi", "Bi", "Bi", "Bi", "Bi", "Bi", "Bi", "Bi", "Bi", "Bi", "Bi", "Bi", "Bi", "Bi", "Bi", "Bi", "Bi", "Bi", "Bi", "Bi", "Bi", "Bi", "Bi", "Bi", "Bi", "Bi", "Bi", "Bi", "Bi", "Bi", "Bi", "Bi", "Bi", "Bi", "Bi", "Bi", "Bi", "Bi", "Bi", "Bi", "Bi", "Bi", "Bi", "Bi", "Bi", "Bi", "Bi", "Bi", "Bi", "Bi", "Bi", "Bi", "Bi"], "positions_A": [[4.286, -31.325, 20.33], [6.332, -30.337, 21.292], [2.624, -28.383, 20.408], [4.489, -27.201, 21.514], [0.956, -25.328, 19.863], [2.628, -24.158, 21.278], [9.78, -34.551, 19.576], [11.518, -33.394, 20.911], [7.904, -31.291, 19.588], [9.793, -30.376, 20.923], [6.145, -28.251, 19.99], [8.018, -27.277, 21.284], [4.443, -25.238, 20.0], [6.225, -24.161, 21.342], [2.725, -22.044, 19.992], [4.459, -21.14, 21.522], [0.991, -18.901, 20.334], [2.656, -18.086, 22.001], [11.667, -31.294, 19.586], [13.28, -30.415, 21.294], [9.872, -28.142, 19.878], [11.493, -27.33, 21.596], [8.05, -25.167, 20.003], [9.725, -24.141, 21.514], [6.18, -22.077, 20.005], [8.028, -21.049, 21.279], [4.37, -18.932, 20.422], [6.336, -18.013, 21.596], [2.666, -15.943, 20.77], [4.528, -14.873, 21.994], [0.939, -13.014, 20.314], [2.623, -11.727, 21.579], [11.68, -25.172, 20.413], [13.268, -24.105, 21.989], [9.804, -22.188, 19.982], [11.52, -20.98, 21.277], [7.845, -19.011, 19.873], [9.823, -17.965, 20.916], [-0.04, 0.009, 17.012], [-0.89, -7.706, 16.937], [1.763, -4.104, 17.023], [0.904, -11.805, 17.021], [3.571, -8.211, 16.959], [6.24, -4.663, 17.014], [2.67, -15.926, 17.083], [5.368, -12.3, 17.011], [8.009, -8.735, 16.934], [7.122, -16.458, 17.022], [9.774, -12.837, 16.959], [8.901, -20.565, 16.96], [8.297, -6.162, 15.321], [7.395, -13.892, 15.369], [10.091, -10.27, 15.318], [9.169, -17.988, 15.353], [11.873, -14.359, 15.354], [2.08, -1.514, 15.424], [-1.454, -12.852, 15.37], [1.204, -9.267, 15.353], [3.849, -5.622, 15.371], [2.99, -13.375, 15.422], [5.637, -9.769, 15.319], [4.72, -17.48, 15.424], [10.382, -7.706, 12.876], [9.492, -15.413, 12.876], [-0.297, -2.569, 12.876], [-1.186, -10.275, 12.876], [1.483, -6.679, 12.876], [4.153, -3.082, 12.876], [0.593, -14.385, 12.876], [3.263, -10.789, 12.876], [5.932, -7.193, 12.876], [5.042, -14.899, 12.876], [7.712, -11.303, 12.876], [6.822, -19.009, 12.876], [6.229, -4.624, 11.253], [5.339, -12.33, 11.253], [8.009, -8.734, 11.253], [7.119, -16.44, 11.253], [9.788, -12.844, 11.253], [0.0, 0.0, 11.253], [8.898, -20.55, 11.253], [-0.89, -7.706, 11.253], [1.78, -4.11, 11.253], [0.89, -11.816, 11.253], [3.559, -8.22, 11.253], [2.67, -15.926, 11.253], [8.305, -6.165, 8.749], [7.415, -13.872, 8.749], [10.085, -10.275, 8.749], [9.195, -17.982, 8.749], [11.865, -14.385, 8.749], [2.076, -1.541, 8.749], [-1.483, -12.844, 8.749], [1.186, -9.248, 8.749], [3.856, -5.651, 8.749], [2.966, -13.358, 8.749], [5.636, -9.761, 8.749], [4.746, -17.468, 8.749], [4.153, -3.082, 7.118], [3.263, -10.789, 7.118], [5.932, -7.193, 7.118], [5.042, -14.899, 7.118], [7.712, -11.303, 7.118], [10.382, -7.706, 7.118], [6.822, -19.009, 7.118], [9.492, -15.413, 7.118], [12.161, -11.816, 7.118], [11.272, -19.523, 7.118], [1.483, -6.679, 7.118], [0.593, -14.385, 7.118]]}}, {"contact_thickness": "8 planes", "contact_strains": [-0.009, -0.009], "area_A2": 208.47, "weight": 0.5, "values": {"electron_barrier_eV": 0.539, "hole_barrier_eV": 1.566, "work_function_of_slab_underside_eV": 4.026, "vacuum_level_change_on_adding_sheet_eV": 0.111, "rigid_work_of_separation_J_per_m2": 0.316, "spacing_between_outer_planes_A": 3.064}, "largest_force_eV_per_A": 0.004, "structure_from_learned_potential": {"cell_A": [[-1.78, -15.413, 0.0], [12.458, -9.248, 0.0], [0.0, 0.0, 33.137]], "symbols": ["As", "As", "As", "As", "As", "As", "As", "As", "As", "As", "As", "As", "As", "As", "As", "As", "As", "As", "As", "As", "As", "As", "As", "As", "As", "As", "As", "As", "As", "As", "As", "As", "As", "As", "As", "As", "As", "As", "Bi", "Bi", "Bi", "Bi", "Bi", "Bi", "Bi", "Bi", "Bi", "Bi", "Bi", "Bi", "Bi", "Bi", "Bi", "Bi", "Bi", "Bi", "Bi", "Bi", "Bi", "Bi", "Bi", "Bi", "Bi", "Bi", "Bi", "Bi", "Bi", "Bi", "Bi", "Bi", "Bi", "Bi", "Bi", "Bi", "Bi", "Bi", "Bi", "Bi", "Bi", "Bi", "Bi", "Bi", "Bi", "Bi", "Bi", "Bi", "Bi", "Bi", "Bi", "Bi", "Bi", "Bi", "Bi", "Bi", "Bi", "Bi", "Bi", "Bi", "Bi", "Bi", "Bi", "Bi", "Bi", "Bi", "Bi", "Bi", "Bi", "Bi", "Bi", "Bi", "Bi", "Bi", "Bi", "Bi", "Bi", "Bi", "Bi", "Bi", "Bi", "Bi", "Bi", "Bi", "Bi", "Bi", "Bi", "Bi", "Bi", "Bi", "Bi", "Bi", "Bi", "Bi", "Bi", "Bi"], "positions_A": [[11.534, -34.477, 24.234], [13.373, -33.459, 25.53], [9.741, -31.329, 24.588], [11.66, -30.395, 25.825], [8.018, -28.345, 24.847], [9.839, -27.265, 26.118], [17.011, -37.592, 24.535], [18.626, -36.52, 26.08], [15.133, -34.566, 24.178], [16.866, -33.419, 25.51], [13.232, -31.394, 24.161], [15.162, -30.369, 25.309], [11.445, -28.305, 24.525], [13.425, -27.297, 25.59], [9.748, -25.347, 24.542], [11.592, -24.189, 25.708], [8.06, -22.267, 24.12], [9.765, -21.143, 25.531], [18.729, -34.638, 24.449], [20.421, -33.399, 25.752], [16.903, -31.487, 23.928], [18.657, -30.382, 25.288], [15.058, -28.282, 23.975], [16.917, -27.34, 25.325], [13.289, -25.237, 24.231], [15.135, -24.241, 25.548], [11.572, -22.203, 24.222], [13.35, -21.142, 25.583], [9.842, -19.036, 24.231], [11.586, -18.104, 25.732], [8.11, -15.912, 24.518], [9.789, -15.039, 26.137], [18.764, -28.285, 23.963], [20.437, -27.379, 25.58], [16.975, -25.163, 24.159], [18.639, -24.293, 25.799], [15.154, -22.158, 24.22], [16.868, -21.131, 25.682], [0.025, 0.019, 21.218], [-0.888, -7.747, 21.231], [1.8, -4.122, 21.234], [0.887, -11.822, 21.171], [3.559, -8.233, 21.17], [6.223, -4.627, 21.162], [2.654, -15.921, 21.174], [5.303, -12.321, 21.213], [8.005, -8.711, 21.217], [7.089, -16.456, 21.236], [9.783, -12.847, 21.312], [8.902, -20.55, 21.175], [8.313, -6.172, 19.569], [7.424, -13.862, 19.659], [10.094, -10.298, 19.656], [9.183, -17.962, 19.597], [11.845, -14.39, 19.668], [2.061, -1.56, 19.586], [-1.481, -12.854, 19.552], [1.171, -9.251, 19.559], [3.836, -5.657, 19.573], [2.966, -13.35, 19.549], [5.653, -9.767, 19.58], [4.742, -17.453, 19.576], [10.382, -7.706, 17.044], [9.492, -15.413, 17.044], [-0.297, -2.569, 17.044], [-1.186, -10.275, 17.044], [1.483, -6.679, 17.044], [4.153, -3.082, 17.044], [0.593, -14.385, 17.044], [3.263, -10.789, 17.044], [5.932, -7.193, 17.044], [5.042, -14.899, 17.044], [7.712, -11.303, 17.044], [6.822, -19.009, 17.044], [6.229, -4.624, 15.428], [5.339, -12.33, 15.428], [8.009, -8.734, 15.428], [7.119, -16.44, 15.428], [9.788, -12.844, 15.428], [0.0, 0.0, 15.428], [8.898, -20.55, 15.428], [-0.89, -7.706, 15.428], [1.78, -4.11, 15.428], [0.89, -11.816, 15.428], [3.559, -8.22, 15.428], [2.67, -15.926, 15.428], [8.305, -6.165, 12.863], [7.415, -13.872, 12.863], [10.085, -10.275, 12.863], [9.195, -17.982, 12.863], [11.865, -14.385, 12.863], [2.076, -1.541, 12.863], [-1.483, -12.844, 12.863], [1.186, -9.248, 12.863], [3.856, -5.651, 12.863], [2.966, -13.358, 12.863], [5.636, -9.761, 12.863], [4.746, -17.468, 12.863], [4.153, -3.082, 11.244], [3.263, -10.789, 11.244], [5.932, -7.193, 11.244], [5.042, -14.899, 11.244], [7.712, -11.303, 11.244], [10.382, -7.706, 11.244], [6.822, -19.009, 11.244], [9.492, -15.413, 11.244], [12.161, -11.816, 11.244], [11.272, -19.523, 11.244], [1.483, -6.679, 11.244], [0.593, -14.385, 11.244], [6.229, -4.624, 8.632], [5.339, -12.33, 8.632], [8.009, -8.734, 8.632], [7.119, -16.44, 8.632], [9.788, -12.844, 8.632], [0.0, 0.0, 8.632], [8.898, -20.55, 8.632], [-0.89, -7.706, 8.632], [1.78, -4.11, 8.632], [0.89, -11.816, 8.632], [3.559, -8.22, 8.632], [2.67, -15.926, 8.632], [2.076, -1.541, 7.0], [1.186, -9.248, 7.0], [3.856, -5.651, 7.0], [2.966, -13.358, 7.0], [5.636, -9.761, 7.0], [8.305, -6.165, 7.0], [4.746, -17.468, 7.0], [7.415, -13.872, 7.0], [10.085, -10.275, 7.0], [9.195, -17.982, 7.0], [11.865, -14.385, 7.0], [10.975, -22.092, 7.0]]}, "structure_after_dft": {"cell_A": [[-1.78, -15.413, 0.0], [12.458, -9.248, 0.0], [0.0, 0.0, 33.137]], "symbols": ["As", "As", "As", "As", "As", "As", "As", "As", "As", "As", "As", "As", "As", "As", "As", "As", "As", "As", "As", "As", "As", "As", "As", "As", "As", "As", "As", "As", "As", "As", "As", "As", "As", "As", "As", "As", "As", "As", "Bi", "Bi", "Bi", "Bi", "Bi", "Bi", "Bi", "Bi", "Bi", "Bi", "Bi", "Bi", "Bi", "Bi", "Bi", "Bi", "Bi", "Bi", "Bi", "Bi", "Bi", "Bi", "Bi", "Bi", "Bi", "Bi", "Bi", "Bi", "Bi", "Bi", "Bi", "Bi", "Bi", "Bi", "Bi", "Bi", "Bi", "Bi", "Bi", "Bi", "Bi", "Bi", "Bi", "Bi", "Bi", "Bi", "Bi", "Bi", "Bi", "Bi", "Bi", "Bi", "Bi", "Bi", "Bi", "Bi", "Bi", "Bi", "Bi", "Bi", "Bi", "Bi", "Bi", "Bi", "Bi", "Bi", "Bi", "Bi", "Bi", "Bi", "Bi", "Bi", "Bi", "Bi", "Bi", "Bi", "Bi", "Bi", "Bi", "Bi", "Bi", "Bi", "Bi", "Bi", "Bi", "Bi", "Bi", "Bi", "Bi", "Bi", "Bi", "Bi", "Bi", "Bi", "Bi", "Bi"], "positions_A": [[11.521, -34.466, 24.156], [13.379, -33.445, 25.419], [9.72, -31.328, 24.592], [11.685, -30.409, 25.768], [8.016, -28.346, 24.904], [9.864, -27.26, 26.133], [17.023, -37.576, 24.529], [18.611, -36.491, 26.093], [15.136, -34.582, 24.092], [16.87, -33.379, 25.367], [13.184, -31.398, 24.03], [15.173, -30.364, 25.06], [11.417, -28.313, 24.494], [13.458, -27.317, 25.459], [9.757, -25.373, 24.524], [11.607, -24.181, 25.645], [8.086, -22.303, 23.961], [9.749, -21.145, 25.4], [18.742, -34.663, 24.398], [20.42, -33.373, 25.666], [16.896, -31.522, 23.683], [18.646, -30.381, 25.02], [15.026, -28.268, 23.749], [16.922, -27.36, 25.078], [13.273, -25.24, 24.142], [15.142, -24.255, 25.433], [11.573, -22.219, 24.131], [13.351, -21.145, 25.482], [9.855, -19.018, 24.138], [11.583, -18.127, 25.684], [8.12, -15.885, 24.484], [9.776, -15.064, 26.158], [18.79, -28.265, 23.723], [20.405, -27.401, 25.438], [16.994, -25.128, 24.03], [18.619, -24.306, 25.737], [15.17, -22.154, 24.136], [16.854, -21.12, 25.63], [0.031, 0.029, 21.158], [-0.879, -7.747, 21.171], [1.784, -4.126, 21.171], [0.892, -11.821, 21.082], [3.565, -8.236, 21.107], [6.225, -4.625, 21.077], [2.655, -15.918, 21.103], [5.298, -12.323, 21.155], [8.027, -8.722, 21.16], [7.098, -16.434, 21.174], [9.787, -12.841, 21.234], [8.906, -20.539, 21.104], [8.322, -6.182, 19.493], [7.421, -13.846, 19.572], [10.113, -10.295, 19.568], [9.188, -17.947, 19.522], [11.838, -14.398, 19.578], [2.057, -1.563, 19.513], [-1.483, -12.851, 19.467], [1.177, -9.245, 19.474], [3.825, -5.659, 19.496], [2.972, -13.353, 19.458], [5.665, -9.771, 19.514], [4.754, -17.44, 19.497], [10.382, -7.706, 17.032], [9.492, -15.413, 17.032], [-0.297, -2.569, 17.032], [-1.186, -10.275, 17.032], [1.483, -6.679, 17.032], [4.153, -3.082, 17.032], [0.593, -14.385, 17.032], [3.263, -10.789, 17.032], [5.932, -7.193, 17.032], [5.042, -14.899, 17.032], [7.712, -11.303, 17.032], [6.822, -19.009, 17.032], [6.229, -4.624, 15.407], [5.339, -12.33, 15.407], [8.009, -8.734, 15.407], [7.119, -16.44, 15.407], [9.788, -12.844, 15.407], [0.0, 0.0, 15.407], [8.898, -20.55, 15.407], [-0.89, -7.706, 15.407], [1.78, -4.11, 15.407], [0.89, -11.816, 15.407], [3.559, -8.22, 15.407], [2.67, -15.926, 15.407], [8.305, -6.165, 12.937], [7.415, -13.872, 12.937], [10.085, -10.275, 12.937], [9.195, -17.982, 12.937], [11.865, -14.385, 12.937], [2.076, -1.541, 12.937], [-1.483, -12.844, 12.937], [1.186, -9.248, 12.937], [3.856, -5.651, 12.937], [2.966, -13.358, 12.937], [5.636, -9.761, 12.937], [4.746, -17.468, 12.937], [4.153, -3.082, 11.312], [3.263, -10.789, 11.312], [5.932, -7.193, 11.312], [5.042, -14.899, 11.312], [7.712, -11.303, 11.312], [10.382, -7.706, 11.312], [6.822, -19.009, 11.312], [9.492, -15.413, 11.312], [12.161, -11.816, 11.312], [11.272, -19.523, 11.312], [1.483, -6.679, 11.312], [0.593, -14.385, 11.312], [6.229, -4.624, 8.81], [5.339, -12.33, 8.81], [8.009, -8.734, 8.81], [7.119, -16.44, 8.81], [9.788, -12.844, 8.81], [0.0, 0.0, 8.81], [8.898, -20.55, 8.81], [-0.89, -7.706, 8.81], [1.78, -4.11, 8.81], [0.89, -11.816, 8.81], [3.559, -8.22, 8.81], [2.67, -15.926, 8.81], [2.076, -1.541, 7.178], [1.186, -9.248, 7.178], [3.856, -5.651, 7.178], [2.966, -13.358, 7.178], [5.636, -9.761, 7.178], [8.305, -6.165, 7.178], [4.746, -17.468, 7.178], [7.415, -13.872, 7.178], [10.085, -10.275, 7.178], [9.195, -17.982, 7.178], [11.865, -14.385, 7.178], [10.975, -22.092, 7.178]]}}], "notes_on_the_results": {"notes": ["in the first cell, the atoms of the sheet's lowest plane lie from 2.58 to 3.78 Å over the contact's top plane, and the barriers are means over places that differ by up to 0.06 eV", "in the second cell, the atoms of the sheet's lowest plane lie from 2.54 to 3.76 Å over the contact's top plane, and the barriers are means over places that differ by up to 0.05 eV"]}, "run_times": ["starting structure from the learned potential PET-MAD, 2 runs (110 to 134 atoms): 50 to 55 s each on 16 vCPUs (AMD EPYC).", "r²SCAN+rVV10 relaxation in our DFT code, 2 runs (110 to 134 atoms): 2,535 to 3,433 s each on 60 vCPUs (Intel Xeon).", "r²SCAN+rVV10 single point in our DFT code, 2 runs (110 to 134 atoms): 159 to 376 s each on 60 vCPUs (AMD EPYC, Intel Xeon).", "r²SCAN+rVV10 single points on the whole and its two parts in our DFT code, 2 runs (110 to 134 atoms): 308 to 357 s each on 60 vCPUs (AMD EPYC, Intel Xeon)."]}